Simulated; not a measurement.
{"formula": "HgCd2S3", "space_group": "Cc", "property": "band gap", "method": {"name": "HSE06, without phonons or spin–orbit coupling, but for the values that name the coupling", "program": "dft", "known_error": "In our tests on 150 semiconductors to which it gave 1 to 4 eV, HSE06 missed the measured gap by 0.3 eV on average, and was up to about 1 eV too narrow in ionic ones."}, "notes": ["The change that spin–orbit coupling makes to the gap is from HSE06 made self-consistent with it."], "values": {"band_gap_eV": 1.52, "gap_type": "direct", "valence_top_at": "Γ", "conduction_bottom_at": "Γ", "least_direct_gap_eV": 1.52, "band_gap_with_spin_orbit_eV": 1.51, "least_direct_gap_with_spin_orbit_eV": 1.51}, "structure": {"cell": {"a": 7.182, "b": 12.436, "c": 7.188, "beta": 109.53}, "sites": [["Hg", "4a", 0, 0.0841, 0], ["Cd", "4a", 0.0001, 0.25, 0.5002], ["Cd", "4a", 0.4985, 0.0829, 0.5002], ["S", "4a", 0.3729, 0.4159, 0.123], ["S", "4a", 0.3739, 0.2483, 0.6266], ["S", "4a", 0.3774, 0.0837, 0.1266]], "relaxed_in": "r²SCAN+rVV10", "starting_structure": "a calculated one from the Alexandria database"}, "ground_state": {"method": "r²SCAN+rVV10", "program": "dft", "energy_above_hull_meV_per_atom": 18, "band_gap_eV": 0.89, "band_gap_with_spin_orbit_eV": 0.88, "magnetic_order": "none"}, "run_times": {"this_property": ["HSE06 single point, 2 runs (12 atoms): 16 s (18 k-points) and 34 s (63 k-points) on 16 vCPUs (AMD EPYC).", "HSE06+SOC single point (12 atoms, 18 k-points): 96 s on 16 vCPUs (AMD EPYC).", "Together these used 39 vCPU-minutes."]}}